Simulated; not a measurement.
{"formula": "Mg3Co3Si8", "space_group": "F-43m", "property": "Bader charges", "method": {"name": "r²SCAN, with Bader's analysis of the density", "program": "our DFT code", "known_error": "In our tests on over 100 crystals, our DFT code's and VASP's mean charges of an element differed by 0.01 e in the median, and by about 0.3 e at most, in perchlorates, where our DFT code's match a calculation with all the electrons."}, "notes": ["Sites are numbered by element in the order of the structure's list, and are given only where an element's atoms differ by 0.05 e or more.", "A Bader charge is not an oxidation state: in a salt it's usually smaller, and in an alloy it also counts how the atoms share the space.", "Our own script averages the atoms' charges, and gives any maximum of the density on a bond between two like atoms of a non-metal or metalloid to those atoms.", "Electrons between the atoms, as in an electride, count as an atom's unless the density has a maximum there.", "The remaining notes are on the crystal's structure and ground state.", "r²SCAN puts the magnetic metals Cr, Fe and Co too low in energy beside many of their compounds, so one that has been made can seem unstable, most of all where that element is among its competing phases."], "values": {"mean_charges_e": {"Mg": 1.57, "Co": -1.13, "Si": -0.15}, "charges_of_unlike_sites_e": {"Mg1": 1.67, "Mg2": 1.59, "Mg3": 1.55, "Si1": 0.01, "Si2": -0.2}, "mean_basin_volumes_Å3": {"Mg": 6.3, "Co": 15.1, "Si": 16.8}, "electrons_outside_the_atoms_per_formula_unit": 0.17}, "structure": {"cell": {"a": 11.716}, "sites": [["Mg", "4a", 0, 0, 0], ["Mg", "4c", 0.25, 0.25, 0.25], ["Mg", "16e", 0.6475, 0.6475, 0.6475], ["Co", "24f", 0.2536, 0, 0], ["Si", "16e", 0.4247, 0.4247, 0.4247], ["Si", "48h", 0.1766, 0.1766, 0.021]], "relaxed_in": "r²SCAN", "starting_structure": "a guess, made by putting other elements into another crystal's structure, and relaxing or resizing it with learned potentials"}, "ground_state": {"method": "r²SCAN", "program": "our DFT code", "energy_above_hull_meV_per_atom": 96, "magnetic_order": "none"}, "notes_on_the_results": {"notes": ["The density has maxima away from the nuclei, whose 0.17 electrons per formula unit belong to no atom.", "The remaining notes are on the crystal's structure and ground state.", "The ground state's Fermi level lies about 0.5 eV below a gap of about 0.3 eV, with 2 holes between them for every 28 atoms."]}, "run_times": {"this_property": ["Our DFT code, r²SCAN single point with Bader charges (28 atoms, 6×6×6 k-mesh): 2.5 min on 4 vCPUs (Intel Xeon)."]}}